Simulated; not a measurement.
{"material": "amorphous Y₀.₇Si₀.₃O₁.₆₅ on GaN", "family": "amorphous insulators on GaN and silicon carbide", "design": {"channel": "GaN", "host": "Y", "guest": "Si", "share": 0.3, "nitrogen": 0}, "what": "one periodic stack of amorphous Y₀.₇Si₀.₃O₁.₆₅ and GaN(0001), with two interfaces", "formula": "Ga120Y28H18N120O75Si12", "method": "Quenched from the melt with the learned potential PET-MAD, and partly relaxed in r²SCAN with the channel's inner planes held. The barriers use this stack's line-up, HSE06 edges for the channel, and dielectric-dependent PBE0 edges for the vibrating glass. The channel is two mirrored halves, whose backs are capped with hydrogen and face each other across a gap.", "check_against_measurements": {"summary": "Barriers for holes were compared with 18 photoemission values from three groups, mostly of simple oxides on GaN. A change of insulator within one group's values was 0.63 eV off, against 1.03 eV for predicting no change, but among the metal oxides alone it was hardly better than predicting no change. Barriers for electrons failed the same check (1.6 eV off, no better than no change), and oxynitrides, the interface's own dipole and the other properties are unchecked.", "properties": {"barrier for holes": {"bar": "missed, with an error in a change of 0.63 eV, where 0.5 was allowed and predicting no change gives 1.03", "least_change_taken_as_resolved": "0.65 eV"}}, "failed": {"barrier for electrons": "an error in a change of 1.63 eV, against a bar of 0.50 and 1.60 for predicting no change"}}, "known_limit": "Against 12 measured cases on GaN and SiC, ten of this method's conduction edges were within about 0.8 eV, as often high as low. MgO's was about 3 eV too low, and that of an oxide of Al and Ti 1.5 eV too high. So a change in the barrier for electrons between insulators was no better than predicting none.", "caveats": ["By our own rule, a cell is partly crystallised if its cations' strongest Bragg peak is over half a perfect crystal's. Glassy ones have 0.15 to 0.4 of it, and some lie between.", "The hybrid's gaps of these glasses can miss those of real films by about 2 eV either way. Silica's is 9.9 eV against a measured 8.9 (Afanas'ev and Stesmans, 2000), and MgO's barriers on GaN are 2.3 eV for holes and 0.1 for electrons, against a measured 1.2 and 2.8 (Supardan and colleagues, 2019)."], "quench_ps": 13.8, "partly_crystallised": false, "strongest_bragg_peak_of_the_cations": 0.294, "barriers_ev": {"electrons": 3.051, "holes": 0.346}, "r2scan_gap_at_one_k_point_ev": 1.749, "largest_force_left_ev_angstrom": 0.107, "structure_from_learned_potential": {"lattice_angstrom": [[9.567, 5.524, 0.0], [-9.567, 5.524, 0.0], [0.0, 0.0, 45.693]], "sites_fractional": [["Ga", 0.0019, 0.495, 0.6149], ["Ga", 0.1602, 0.8289, 0.6147], ["Ga", 0.0016, 0.0027, 0.6146], ["Ga", 0.1678, 0.3308, 0.6127], ["Ga", 0.3308, 0.6647, 0.6154], ["Ga", 0.3277, 0.1599, 0.6114], ["Ga", 0.4998, 0.4873, 0.6135], ["Ga", 0.6588, 0.8221, 0.6139], ["Ga", 0.4928, 0.9906, 0.6147], ["Ga", 0.6609, 0.3214, 0.6141], ["Ga", 0.8314, 0.6622, 0.6078], ["Ga", 0.8368, 0.1659, 0.6123], ["N", 0.1632, 0.6645, 0.6006], ["N", 0.327, 0.9918, 0.5998], ["N", 0.1635, 0.164, 0.5985], ["N", 0.3369, 0.4986, 0.6009], ["N", 0.4973, 0.8271, 0.5996], ["N", 0.4992, 0.3251, 0.5981], ["N", 0.6633, 0.6573, 0.5993], ["N", 0.8293, 0.9922, 0.6015], ["N", 0.6649, 0.1583, 0.6002], ["N", 0.8311, 0.4933, 0.6018], ["N", 0.9959, 0.8318, 0.5999], ["N", 0.0014, 0.3313, 0.5983], ["Ga", 0.1667, 0.6666, 0.5577], ["Ga", 0.3329, 0.9987, 0.5572], ["Ga", 0.1663, 0.1668, 0.5565], ["Ga", 0.3339, 0.5004, 0.5576], ["Ga", 0.4992, 0.8325, 0.5573], ["Ga", 0.5001, 0.3326, 0.5564], ["Ga", 0.6649, 0.6655, 0.5562], ["Ga", 0.8329, 0.9988, 0.5576], ["Ga", 0.666, 0.165, 0.5573], ["Ga", 0.8332, 0.4973, 0.557], ["Ga", 0.0013, 0.8349, 0.5566], ["Ga", 0.0005, 0.3333, 0.5565], ["N", 0.0, 0.5, 0.5432], ["N", 0.1667, 0.8333, 0.5432], ["N", 0.0, 0.0, 0.5432], ["N", 0.1667, 0.3333, 0.5432], ["N", 0.3333, 0.6667, 0.5432], ["N", 0.3333, 0.1667, 0.5432], ["N", 0.5, 0.5, 0.5432], ["N", 0.6667, 0.8333, 0.5432], ["N", 0.5, 0.0, 0.5432], ["N", 0.6667, 0.3333, 0.5432], ["N", 0.8333, 0.6667, 0.5432], ["N", 0.8333, 0.1667, 0.5432], ["Ga", 0.0, 0.5, 0.5004], ["Ga", 0.1667, 0.8333, 0.5004], ["Ga", 0.0, 0.0, 0.5004], ["Ga", 0.1667, 0.3333, 0.5004], ["Ga", 0.3333, 0.6667, 0.5004], ["Ga", 0.3333, 0.1667, 0.5004], ["Ga", 0.5, 0.5, 0.5004], ["Ga", 0.6667, 0.8333, 0.5004], ["Ga", 0.5, 0.0, 0.5004], ["Ga", 0.6667, 0.3333, 0.5004], ["Ga", 0.8333, 0.6667, 0.5004], ["Ga", 0.8333, 0.1667, 0.5004], ["N", 0.1667, 0.6667, 0.4864], ["N", 0.3333, 1.0, 0.4864], ["N", 0.1667, 0.1667, 0.4864], ["N", 0.3333, 0.5, 0.4864], ["N", 0.5, 0.8333, 0.4864], ["N", 0.5, 0.3333, 0.4864], ["N", 0.6667, 0.6667, 0.4864], ["N", 0.8333, 1.0, 0.4864], ["N", 0.6667, 0.1667, 0.4864], ["N", 0.8333, 0.5, 0.4864], ["N", 0.0, 0.8333, 0.4864], ["N", 1.0, 0.3333, 0.4864], ["Ga", 0.1667, 0.6667, 0.4435], ["Ga", 0.3333, 1.0, 0.4435], ["Ga", 0.1667, 0.1667, 0.4435], ["Ga", 0.3333, 0.5, 0.4435], ["Ga", 0.5, 0.8333, 0.4435], ["Ga", 0.5, 0.3333, 0.4435], ["Ga", 0.6667, 0.6667, 0.4435], ["Ga", 0.8333, 1.0, 0.4435], ["Ga", 0.6667, 0.1667, 0.4435], ["Ga", 0.8333, 0.5, 0.4435], ["Ga", 0.0, 0.8333, 0.4435], ["Ga", 1.0, 0.3333, 0.4435], ["N", 0.0, 0.5, 0.4295], ["N", 0.1667, 0.8333, 0.4295], ["N", 0.0, 0.0, 0.4295], ["N", 0.1667, 0.3333, 0.4295], ["N", 0.3333, 0.6667, 0.4295], ["N", 0.3333, 0.1667, 0.4295], ["N", 0.5, 0.5, 0.4295], ["N", 0.6667, 0.8333, 0.4295], ["N", 0.5, 0.0, 0.4295], ["N", 0.6667, 0.3333, 0.4295], ["N", 0.8333, 0.6667, 0.4295], ["N", 0.8333, 0.1667, 0.4295], ["Ga", 0.0, 0.5, 0.3867], ["Ga", 0.1667, 0.8333, 0.3867], ["Ga", 0.0, 0.0, 0.3867], ["Ga", 0.1667, 0.3333, 0.3867], ["Ga", 0.3333, 0.6667, 0.3867], ["Ga", 0.3333, 0.1667, 0.3867], ["Ga", 0.5, 0.5, 0.3867], ["Ga", 0.6667, 0.8333, 0.3867], ["Ga", 0.5, 0.0, 0.3867], ["Ga", 0.6667, 0.3333, 0.3867], ["Ga", 0.8333, 0.6667, 0.3867], ["Ga", 0.8333, 0.1667, 0.3867], ["N", 0.1667, 0.6667, 0.3727], ["N", 0.3333, 1.0, 0.3727], ["N", 0.1667, 0.1667, 0.3727], ["N", 0.3333, 0.5, 0.3727], ["N", 0.5, 0.8333, 0.3727], ["N", 0.5, 0.3333, 0.3727], ["N", 0.6667, 0.6667, 0.3727], ["N", 0.8333, 1.0, 0.3727], ["N", 0.6667, 0.1667, 0.3727], ["N", 0.8333, 0.5, 0.3727], ["N", 0.0, 0.8333, 0.3727], ["N", 1.0, 0.3333, 0.3727], ["H", 0.3333, 1.0, 0.3504], ["H", 0.1667, 0.1667, 0.3504], ["H", 0.3333, 0.5, 0.3504], ["H", 0.5, 0.8333, 0.3504], ["H", 0.6667, 0.6667, 0.3504], ["H", 0.6667, 0.1667, 0.3504], ["H", 0.8333, 0.5, 0.3504], ["H", 0.0, 0.8333, 0.3504], ["H", 1.0, 0.3333, 0.3504], ["Ga", 0.0049, 0.5068, 0.9986], ["Ga", 0.1668, 0.8431, 0.9988], ["Ga", 0.0015, 0.0028, 0.0076], ["Ga", 0.1676, 0.3383, 0.0012], ["Ga", 0.3331, 0.6723, 0.0013], ["Ga", 0.3407, 0.1691, 0.998], ["Ga", 0.4991, 0.503, 0.9995], ["Ga", 0.6697, 0.8351, 0.9982], ["Ga", 0.5065, 0.0034, 0.9996], ["Ga", 0.6616, 0.329, 0.9992], ["Ga", 0.8329, 0.6708, 0.003], ["Ga", 0.8362, 0.1732, 0.9996], ["N", 0.1667, 0.6744, 0.0136], ["N", 0.3391, 0.0025, 0.0136], ["N", 0.1706, 0.1705, 0.0131], ["N", 0.3334, 0.5039, 0.015], ["N", 0.5041, 0.8355, 0.0135], ["N", 0.5005, 0.3382, 0.0138], ["N", 0.6631, 0.6696, 0.0143], ["N", 0.834, 0.0036, 0.014], ["N", 0.6699, 0.1691, 0.0146], ["N", 0.8333, 0.4997, 0.0131], ["N", 0.0007, 0.8369, 0.0161], ["N", 0.0006, 0.3377, 0.0137], ["Ga", 0.1663, 0.6676, 0.0565], ["Ga", 0.3344, 0.0002, 0.0562], ["Ga", 0.1697, 0.169, 0.0573], ["Ga", 0.3342, 0.501, 0.0571], ["Ga", 0.5007, 0.8339, 0.0565], ["Ga", 0.5005, 0.3343, 0.0564], ["Ga", 0.6651, 0.6669, 0.0569], ["Ga", 0.8314, 0.0001, 0.0574], ["Ga", 0.6667, 0.1671, 0.0569], ["Ga", 0.8332, 0.4987, 0.0563], ["Ga", 0.0007, 0.8324, 0.0584], ["Ga", 0.9997, 0.3341, 0.0566], ["N", 0.0, 0.5, 0.0708], ["N", 0.1667, 0.8333, 0.0708], ["N", 0.0, 0.0, 0.0708], ["N", 0.1667, 0.3333, 0.0708], ["N", 0.3333, 0.6667, 0.0708], ["N", 0.3333, 0.1667, 0.0708], ["N", 0.5, 0.5, 0.0708], ["N", 0.6667, 0.8333, 0.0708], ["N", 0.5, 0.0, 0.0708], ["N", 0.6667, 0.3333, 0.0708], ["N", 0.8333, 0.6667, 0.0708], ["N", 0.8333, 0.1667, 0.0708], ["Ga", 0.0, 0.5, 0.1137], ["Ga", 0.1667, 0.8333, 0.1137], ["Ga", 0.0, 0.0, 0.1137], ["Ga", 0.1667, 0.3333, 0.1137], ["Ga", 0.3333, 0.6667, 0.1137], ["Ga", 0.3333, 0.1667, 0.1137], ["Ga", 0.5, 0.5, 0.1137], ["Ga", 0.6667, 0.8333, 0.1137], ["Ga", 0.5, 0.0, 0.1137], ["Ga", 0.6667, 0.3333, 0.1137], ["Ga", 0.8333, 0.6667, 0.1137], ["Ga", 0.8333, 0.1667, 0.1137], ["N", 0.1667, 0.6667, 0.1277], ["N", 0.3333, 1.0, 0.1277], ["N", 0.1667, 0.1667, 0.1277], ["N", 0.3333, 0.5, 0.1277], ["N", 0.5, 0.8333, 0.1277], ["N", 0.5, 0.3333, 0.1277], ["N", 0.6667, 0.6667, 0.1277], ["N", 0.8333, 1.0, 0.1277], ["N", 0.6667, 0.1667, 0.1277], ["N", 0.8333, 0.5, 0.1277], ["N", 0.0, 0.8333, 0.1277], ["N", 1.0, 0.3333, 0.1277], ["Ga", 0.1667, 0.6667, 0.1705], ["Ga", 0.3333, 1.0, 0.1705], ["Ga", 0.1667, 0.1667, 0.1705], ["Ga", 0.3333, 0.5, 0.1705], ["Ga", 0.5, 0.8333, 0.1705], ["Ga", 0.5, 0.3333, 0.1705], ["Ga", 0.6667, 0.6667, 0.1705], ["Ga", 0.8333, 1.0, 0.1705], ["Ga", 0.6667, 0.1667, 0.1705], ["Ga", 0.8333, 0.5, 0.1705], ["Ga", 0.0, 0.8333, 0.1705], ["Ga", 1.0, 0.3333, 0.1705], ["N", 0.0, 0.5, 0.1845], ["N", 0.1667, 0.8333, 0.1845], ["N", 0.0, 0.0, 0.1845], ["N", 0.1667, 0.3333, 0.1845], ["N", 0.3333, 0.6667, 0.1845], ["N", 0.3333, 0.1667, 0.1845], ["N", 0.5, 0.5, 0.1845], ["N", 0.6667, 0.8333, 0.1845], ["N", 0.5, 0.0, 0.1845], ["N", 0.6667, 0.3333, 0.1845], ["N", 0.8333, 0.6667, 0.1845], ["N", 0.8333, 0.1667, 0.1845], ["Ga", 0.0, 0.5, 0.2274], ["Ga", 0.1667, 0.8333, 0.2274], ["Ga", 0.0, 0.0, 0.2274], ["Ga", 0.1667, 0.3333, 0.2274], ["Ga", 0.3333, 0.6667, 0.2274], ["Ga", 0.3333, 0.1667, 0.2274], ["Ga", 0.5, 0.5, 0.2274], ["Ga", 0.6667, 0.8333, 0.2274], ["Ga", 0.5, 0.0, 0.2274], ["Ga", 0.6667, 0.3333, 0.2274], ["Ga", 0.8333, 0.6667, 0.2274], ["Ga", 0.8333, 0.1667, 0.2274], ["N", 0.1667, 0.6667, 0.2414], ["N", 0.3333, 1.0, 0.2414], ["N", 0.1667, 0.1667, 0.2414], ["N", 0.3333, 0.5, 0.2414], ["N", 0.5, 0.8333, 0.2414], ["N", 0.5, 0.3333, 0.2414], ["N", 0.6667, 0.6667, 0.2414], ["N", 0.8333, 1.0, 0.2414], ["N", 0.6667, 0.1667, 0.2414], ["N", 0.8333, 0.5, 0.2414], ["N", 0.0, 0.8333, 0.2414], ["N", 1.0, 0.3333, 0.2414], ["H", 0.3333, 1.0, 0.2637], ["H", 0.1667, 0.1667, 0.2637], ["H", 0.3333, 0.5, 0.2637], ["H", 0.5, 0.8333, 0.2637], ["H", 0.6667, 0.6667, 0.2637], ["H", 0.6667, 0.1667, 0.2637], ["H", 0.8333, 0.5, 0.2637], ["H", 0.0, 0.8333, 0.2637], ["H", 1.0, 0.3333, 0.2637], ["O", 0.6195, 0.6698, 0.7047], ["O", 0.4969, 0.3409, 0.7565], ["Y", 0.2963, 0.8039, 0.6862], ["O", 0.3312, 0.4155, 0.8621], ["Y", 0.8029, 0.2336, 0.8652], ["O", 0.7352, 0.932, 0.6951], ["O", 0.6, 0.4381, 0.8593], ["Si", 0.6729, 0.8278, 0.7876], ["O", 0.1531, 0.3303, 0.6532], ["O", 0.5665, 0.1146, 0.871], ["Y", 0.0305, 0.377, 0.9234], ["O", 0.6872, 0.2524, 0.77], ["O", 0.5304, 0.6708, 0.8734], ["O", 0.2939, 0.4024, 0.7148], ["Y", 0.6188, 0.3137, 0.8098], ["O", 0.49, 0.9638, 0.7123], ["O", 0.2386, 0.6468, 0.7731], ["O", 0.8951, 0.202, 0.7574], ["O", 0.8281, 0.3746, 0.904], ["Si", 0.948, 0.5886, 0.7292], ["Si", 0.813, 0.2781, 0.7478], ["O", 0.8479, 0.9204, 0.8821], ["O", 0.8083, 0.0876, 0.8346], ["O", 0.9842, 0.7248, 0.9096], ["Y", 0.2936, 0.28, 0.7748], ["O", 0.4672, 0.515, 0.9592], ["Si", 0.4362, 0.004, 0.8505], ["O", 0.8372, 0.1592, 0.9588], ["O", 0.7278, 0.2298, 0.7169], ["Y", 0.5616, 0.8224, 0.7311], ["O", 0.4227, 0.324, 0.8138], ["Y", 0.4073, 0.5527, 0.6811], ["O", 0.1442, 0.1358, 0.7435], ["O", 0.2878, 0.9971, 0.8561], ["Y", 0.6489, 0.8892, 0.8619], ["O", 0.0106, 0.5184, 0.9577], ["Y", 0.1759, 0.7356, 0.9279], ["O", 0.1144, 0.5334, 0.8239], ["O", 0.0028, 0.4642, 0.654], ["Y", 0.8268, 0.5462, 0.8735], ["O", 0.5026, 0.4441, 0.6539], ["O", 0.9727, 0.2111, 0.89], ["O", 0.6006, 0.6894, 0.7661], ["Y", 0.3559, 0.8762, 0.7904], ["O", 0.0057, 0.0348, 0.9261], ["Si", 0.2219, 0.5376, 0.7993], ["O", 0.0261, 0.3134, 0.7001], ["O", 0.7233, 0.5298, 0.7947], ["Y", 0.944, 0.1307, 0.7962], ["O", 0.3675, 0.5893, 0.816], ["Y", 0.2172, 0.0508, 0.9263], ["Y", 0.665, 0.0871, 0.6805], ["Si", 0.3248, 0.5151, 0.9498], ["O", 0.171, 0.39, 0.7811], ["O", 0.9535, 0.6935, 0.7555], ["O", 0.8671, 0.1902, 0.6528], ["Y", 0.5054, 0.1649, 0.7361], ["O", 0.9365, 0.4499, 0.7486], ["O", 0.1189, 0.819, 0.655], ["Si", 0.0315, 0.8841, 0.6724], ["O", 0.1415, 0.8646, 0.9605], ["O", 0.335, 0.9462, 0.9153], ["Y", 0.9553, 0.5998, 0.8035], ["O", 0.3319, 0.175, 0.651], ["O", 0.3561, 0.1657, 0.9594], ["O", 0.4066, 0.2392, 0.9023], ["O", 0.1016, 0.9399, 0.7038], ["O", 0.4221, 0.8493, 0.8498], ["Y", 0.5406, 0.5554, 0.8297], ["Y", 0.8425, 0.7993, 0.9257], ["O", 0.6536, 0.3124, 0.9593], ["Y", 0.3345, 0.2283, 0.8565], ["O", 0.0412, 0.0172, 0.6542], ["O", 0.1806, 0.3736, 0.9612], ["O", 0.5756, 0.8972, 0.7776], ["O", 0.1197, 0.0839, 0.8039], ["O", 0.476, 0.9663, 0.6539], ["Si", 0.699, 0.0161, 0.946], ["O", 0.704, 0.8763, 0.9574], ["Si", 0.9822, 0.0694, 0.8922], ["O", 0.3181, 0.6596, 0.655], ["Si", 0.7217, 0.7893, 0.6812], ["O", 0.1253, 0.5639, 0.8958], ["O", 0.6637, 0.7871, 0.8216], ["Y", 0.1638, 0.488, 0.7335], ["O", 0.3213, 0.6555, 0.9604], ["Y", 0.0958, 0.9307, 0.7602], ["O", 0.5581, 0.0103, 0.9604], ["O", 0.6252, 0.756, 0.6518], ["Si", 0.0111, 0.3312, 0.666], ["Y", 0.6703, 0.5491, 0.7488], ["O", 0.9224, 0.701, 0.8404], ["O", 0.1167, 0.0856, 0.8742], ["Y", 0.4905, 0.4743, 0.9006], ["Y", 0.8126, 0.5026, 0.9417], ["O", 0.3601, 0.6753, 0.7129], ["O", 0.8006, 0.534, 0.7141], ["O", 0.1357, 0.8273, 0.801], ["O", 0.0965, 0.6443, 0.7127], ["Y", 0.293, 0.5902, 0.8651], ["O", 0.3211, 0.9991, 0.7583], ["O", 0.8597, 0.7769, 0.6724], ["O", 0.71, 0.5798, 0.9106], ["O", 0.6165, 0.2792, 0.6535], ["Y", 0.1724, 0.1883, 0.6986], ["Y", 0.0764, 0.9161, 0.8381], ["O", 0.8176, 0.3954, 0.8362], ["O", 0.8365, 0.9206, 0.778], ["O", 0.4468, 0.2551, 0.6992], ["O", 0.6807, 0.0289, 0.9114], ["Y", 0.5311, 0.1402, 0.9222], ["Si", 0.4812, 0.289, 0.6653], ["O", 0.3057, 0.4974, 0.9151], ["O", 0.4791, 0.0707, 0.8174], ["O", 0.8224, 0.6814, 0.9642]]}, "structure_after_r2scan": {"lattice_angstrom": [[9.567, 5.524, 0.0], [-9.567, 5.524, 0.0], [0.0, 0.0, 45.693]], "sites_fractional": [["Ga", 0.0018, 0.4955, 0.615], ["Ga", 0.16, 0.8291, 0.6149], ["Ga", 0.0019, 0.0031, 0.6149], ["Ga", 0.1672, 0.3309, 0.6131], ["Ga", 0.3309, 0.6655, 0.6156], ["Ga", 0.3276, 0.1602, 0.6113], ["Ga", 0.4993, 0.4881, 0.6136], ["Ga", 0.6596, 0.8237, 0.6142], ["Ga", 0.4932, 0.9913, 0.6152], ["Ga", 0.6604, 0.3221, 0.6146], ["Ga", 0.8314, 0.663, 0.6086], ["Ga", 0.8366, 0.1667, 0.6128], ["N", 0.163, 0.665, 0.6006], ["N", 0.3271, 0.992, 0.5999], ["N", 0.1633, 0.1646, 0.5986], ["N", 0.3362, 0.4987, 0.6009], ["N", 0.4979, 0.828, 0.5997], ["N", 0.4994, 0.326, 0.5982], ["N", 0.6632, 0.6583, 0.5995], ["N", 0.83, 0.9936, 0.6015], ["N", 0.6651, 0.1596, 0.6004], ["N", 0.8307, 0.4938, 0.6018], ["N", 0.9959, 0.8323, 0.5999], ["N", 0.0013, 0.3317, 0.5984], ["Ga", 0.1667, 0.6667, 0.5579], ["Ga", 0.333, 0.9986, 0.5574], ["Ga", 0.1662, 0.167, 0.5567], ["Ga", 0.3337, 0.5004, 0.5579], ["Ga", 0.4992, 0.8327, 0.5576], ["Ga", 0.5002, 0.3328, 0.5565], ["Ga", 0.665, 0.6656, 0.5566], ["Ga", 0.833, 0.9991, 0.5579], ["Ga", 0.6659, 0.1651, 0.5577], ["Ga", 0.8331, 0.4975, 0.5574], ["Ga", 0.0011, 0.8348, 0.5568], ["Ga", 0.0005, 0.3333, 0.5567], ["N", 0.0, 0.5, 0.5432], ["N", 0.1667, 0.8333, 0.5432], ["N", 0.0, 0.0, 0.5432], ["N", 0.1667, 0.3333, 0.5432], ["N", 0.3333, 0.6667, 0.5432], ["N", 0.3333, 0.1667, 0.5432], ["N", 0.5, 0.5, 0.5432], ["N", 0.6667, 0.8333, 0.5432], ["N", 0.5, 0.0, 0.5432], ["N", 0.6667, 0.3333, 0.5432], ["N", 0.8333, 0.6667, 0.5432], ["N", 0.8333, 0.1667, 0.5432], ["Ga", 0.0, 0.5, 0.5004], ["Ga", 0.1667, 0.8333, 0.5004], ["Ga", 0.0, 0.0, 0.5004], ["Ga", 0.1667, 0.3333, 0.5004], ["Ga", 0.3333, 0.6667, 0.5004], ["Ga", 0.3333, 0.1667, 0.5004], ["Ga", 0.5, 0.5, 0.5004], ["Ga", 0.6667, 0.8333, 0.5004], ["Ga", 0.5, 0.0, 0.5004], ["Ga", 0.6667, 0.3333, 0.5004], ["Ga", 0.8333, 0.6667, 0.5004], ["Ga", 0.8333, 0.1667, 0.5004], ["N", 0.1667, 0.6667, 0.4864], ["N", 0.3333, 1.0, 0.4864], ["N", 0.1667, 0.1667, 0.4864], ["N", 0.3333, 0.5, 0.4864], ["N", 0.5, 0.8333, 0.4864], ["N", 0.5, 0.3333, 0.4864], ["N", 0.6667, 0.6667, 0.4864], ["N", 0.8333, 1.0, 0.4864], ["N", 0.6667, 0.1667, 0.4864], ["N", 0.8333, 0.5, 0.4864], ["N", 0.0, 0.8333, 0.4864], ["N", 1.0, 0.3333, 0.4864], ["Ga", 0.1667, 0.6667, 0.4435], ["Ga", 0.3333, 1.0, 0.4435], ["Ga", 0.1667, 0.1667, 0.4435], ["Ga", 0.3333, 0.5, 0.4435], ["Ga", 0.5, 0.8333, 0.4435], ["Ga", 0.5, 0.3333, 0.4435], ["Ga", 0.6667, 0.6667, 0.4435], ["Ga", 0.8333, 1.0, 0.4435], ["Ga", 0.6667, 0.1667, 0.4435], ["Ga", 0.8333, 0.5, 0.4435], ["Ga", 0.0, 0.8333, 0.4435], ["Ga", 1.0, 0.3333, 0.4435], ["N", 0.0, 0.5, 0.4295], ["N", 0.1667, 0.8333, 0.4295], ["N", 0.0, 0.0, 0.4295], ["N", 0.1667, 0.3333, 0.4295], ["N", 0.3333, 0.6667, 0.4295], ["N", 0.3333, 0.1667, 0.4295], ["N", 0.5, 0.5, 0.4295], ["N", 0.6667, 0.8333, 0.4295], ["N", 0.5, 0.0, 0.4295], ["N", 0.6667, 0.3333, 0.4295], ["N", 0.8333, 0.6667, 0.4295], ["N", 0.8333, 0.1667, 0.4295], ["Ga", 0.0, 0.5, 0.3867], ["Ga", 0.1667, 0.8333, 0.3867], ["Ga", 0.0, 0.0, 0.3867], ["Ga", 0.1667, 0.3333, 0.3867], ["Ga", 0.3333, 0.6667, 0.3867], ["Ga", 0.3333, 0.1667, 0.3867], ["Ga", 0.5, 0.5, 0.3867], ["Ga", 0.6667, 0.8333, 0.3867], ["Ga", 0.5, 0.0, 0.3867], ["Ga", 0.6667, 0.3333, 0.3867], ["Ga", 0.8333, 0.6667, 0.3867], ["Ga", 0.8333, 0.1667, 0.3867], ["N", 0.1667, 0.6667, 0.3727], ["N", 0.3333, 1.0, 0.3727], ["N", 0.1667, 0.1667, 0.3727], ["N", 0.3333, 0.5, 0.3727], ["N", 0.5, 0.8333, 0.3727], ["N", 0.5, 0.3333, 0.3727], ["N", 0.6667, 0.6667, 0.3727], ["N", 0.8333, 1.0, 0.3727], ["N", 0.6667, 0.1667, 0.3727], ["N", 0.8333, 0.5, 0.3727], ["N", 0.0, 0.8333, 0.3727], ["N", 1.0, 0.3333, 0.3727], ["H", 0.3333, 1.0, 0.3504], ["H", 0.1667, 0.1667, 0.3504], ["H", 0.3333, 0.5, 0.3504], ["H", 0.5, 0.8333, 0.3504], ["H", 0.6667, 0.6667, 0.3504], ["H", 0.6667, 0.1667, 0.3504], ["H", 0.8333, 0.5, 0.3504], ["H", 0.0, 0.8333, 0.3504], ["H", 1.0, 0.3333, 0.3504], ["Ga", 0.0059, 0.5078, 0.9985], ["Ga", 0.1678, 0.8438, 0.9987], ["Ga", 0.0022, 0.0027, 0.0068], ["Ga", 0.1684, 0.3392, 0.0011], ["Ga", 0.3343, 0.6731, 0.0014], ["Ga", 0.3419, 0.1697, 0.998], ["Ga", 0.5, 0.504, 0.9997], ["Ga", 0.6705, 0.8361, 0.9982], ["Ga", 0.5074, 0.0043, 0.9996], ["Ga", 0.6628, 0.3299, 0.9992], ["Ga", 0.8337, 0.6715, 0.0029], ["Ga", 0.8367, 0.1735, 0.9996], ["N", 0.1679, 0.6751, 0.0137], ["N", 0.3401, 0.0032, 0.0138], ["N", 0.1714, 0.1711, 0.0129], ["N", 0.3342, 0.5046, 0.0152], ["N", 0.5052, 0.8364, 0.0136], ["N", 0.5017, 0.3391, 0.0139], ["N", 0.6641, 0.6707, 0.0144], ["N", 0.8351, 0.0041, 0.0141], ["N", 0.6707, 0.1698, 0.0148], ["N", 0.8344, 0.5006, 0.0133], ["N", 0.0016, 0.8375, 0.0162], ["N", 0.0016, 0.3386, 0.0137], ["Ga", 0.1664, 0.6677, 0.0563], ["Ga", 0.3346, 0.0002, 0.0561], ["Ga", 0.1695, 0.1689, 0.0569], ["Ga", 0.3342, 0.5011, 0.0571], ["Ga", 0.5009, 0.8341, 0.0564], ["Ga", 0.5006, 0.3344, 0.0563], ["Ga", 0.6652, 0.6671, 0.0568], ["Ga", 0.8317, 0.0003, 0.0572], ["Ga", 0.6668, 0.1672, 0.0568], ["Ga", 0.8333, 0.4988, 0.0561], ["Ga", 0.0007, 0.8327, 0.0582], ["Ga", 0.9997, 0.3343, 0.0564], ["N", 0.0, 0.5, 0.0708], ["N", 0.1667, 0.8333, 0.0708], ["N", 0.0, 0.0, 0.0708], ["N", 0.1667, 0.3333, 0.0708], ["N", 0.3333, 0.6667, 0.0708], ["N", 0.3333, 0.1667, 0.0708], ["N", 0.5, 0.5, 0.0708], ["N", 0.6667, 0.8333, 0.0708], ["N", 0.5, 0.0, 0.0708], ["N", 0.6667, 0.3333, 0.0708], ["N", 0.8333, 0.6667, 0.0708], ["N", 0.8333, 0.1667, 0.0708], ["Ga", 0.0, 0.5, 0.1137], ["Ga", 0.1667, 0.8333, 0.1137], ["Ga", 0.0, 0.0, 0.1137], ["Ga", 0.1667, 0.3333, 0.1137], ["Ga", 0.3333, 0.6667, 0.1137], ["Ga", 0.3333, 0.1667, 0.1137], ["Ga", 0.5, 0.5, 0.1137], ["Ga", 0.6667, 0.8333, 0.1137], ["Ga", 0.5, 0.0, 0.1137], ["Ga", 0.6667, 0.3333, 0.1137], ["Ga", 0.8333, 0.6667, 0.1137], ["Ga", 0.8333, 0.1667, 0.1137], ["N", 0.1667, 0.6667, 0.1277], ["N", 0.3333, 1.0, 0.1277], ["N", 0.1667, 0.1667, 0.1277], ["N", 0.3333, 0.5, 0.1277], ["N", 0.5, 0.8333, 0.1277], ["N", 0.5, 0.3333, 0.1277], ["N", 0.6667, 0.6667, 0.1277], ["N", 0.8333, 1.0, 0.1277], ["N", 0.6667, 0.1667, 0.1277], ["N", 0.8333, 0.5, 0.1277], ["N", 0.0, 0.8333, 0.1277], ["N", 1.0, 0.3333, 0.1277], ["Ga", 0.1667, 0.6667, 0.1705], ["Ga", 0.3333, 1.0, 0.1705], ["Ga", 0.1667, 0.1667, 0.1705], ["Ga", 0.3333, 0.5, 0.1705], ["Ga", 0.5, 0.8333, 0.1705], ["Ga", 0.5, 0.3333, 0.1705], ["Ga", 0.6667, 0.6667, 0.1705], ["Ga", 0.8333, 1.0, 0.1705], ["Ga", 0.6667, 0.1667, 0.1705], ["Ga", 0.8333, 0.5, 0.1705], ["Ga", 0.0, 0.8333, 0.1705], ["Ga", 1.0, 0.3333, 0.1705], ["N", 0.0, 0.5, 0.1845], ["N", 0.1667, 0.8333, 0.1845], ["N", 0.0, 0.0, 0.1845], ["N", 0.1667, 0.3333, 0.1845], ["N", 0.3333, 0.6667, 0.1845], ["N", 0.3333, 0.1667, 0.1845], ["N", 0.5, 0.5, 0.1845], ["N", 0.6667, 0.8333, 0.1845], ["N", 0.5, 0.0, 0.1845], ["N", 0.6667, 0.3333, 0.1845], ["N", 0.8333, 0.6667, 0.1845], ["N", 0.8333, 0.1667, 0.1845], ["Ga", 0.0, 0.5, 0.2274], ["Ga", 0.1667, 0.8333, 0.2274], ["Ga", 0.0, 0.0, 0.2274], ["Ga", 0.1667, 0.3333, 0.2274], ["Ga", 0.3333, 0.6667, 0.2274], ["Ga", 0.3333, 0.1667, 0.2274], ["Ga", 0.5, 0.5, 0.2274], ["Ga", 0.6667, 0.8333, 0.2274], ["Ga", 0.5, 0.0, 0.2274], ["Ga", 0.6667, 0.3333, 0.2274], ["Ga", 0.8333, 0.6667, 0.2274], ["Ga", 0.8333, 0.1667, 0.2274], ["N", 0.1667, 0.6667, 0.2414], ["N", 0.3333, 1.0, 0.2414], ["N", 0.1667, 0.1667, 0.2414], ["N", 0.3333, 0.5, 0.2414], ["N", 0.5, 0.8333, 0.2414], ["N", 0.5, 0.3333, 0.2414], ["N", 0.6667, 0.6667, 0.2414], ["N", 0.8333, 1.0, 0.2414], ["N", 0.6667, 0.1667, 0.2414], ["N", 0.8333, 0.5, 0.2414], ["N", 0.0, 0.8333, 0.2414], ["N", 1.0, 0.3333, 0.2414], ["H", 0.3333, 1.0, 0.2637], ["H", 0.1667, 0.1667, 0.2637], ["H", 0.3333, 0.5, 0.2637], ["H", 0.5, 0.8333, 0.2637], ["H", 0.6667, 0.6667, 0.2637], ["H", 0.6667, 0.1667, 0.2637], ["H", 0.8333, 0.5, 0.2637], ["H", 0.0, 0.8333, 0.2637], ["H", 1.0, 0.3333, 0.2637], ["O", 0.6189, 0.6728, 0.7052], ["O", 0.495, 0.348, 0.7557], ["Y", 0.2975, 0.8083, 0.6868], ["O", 0.3294, 0.4159, 0.8623], ["Y", 0.8046, 0.2356, 0.8658], ["O", 0.7368, 0.9352, 0.6965], ["O", 0.601, 0.4387, 0.8591], ["Si", 0.6762, 0.8328, 0.7877], ["O", 0.1515, 0.3305, 0.6534], ["O", 0.5684, 0.12, 0.8714], ["Y", 0.0359, 0.3828, 0.9229], ["O", 0.6882, 0.2655, 0.7698], ["O", 0.5335, 0.6721, 0.8731], ["O", 0.2936, 0.4073, 0.7144], ["Y", 0.6223, 0.3169, 0.8113], ["O", 0.4897, 0.9673, 0.7132], ["O", 0.2508, 0.6557, 0.7722], ["O", 0.8929, 0.2083, 0.7585], ["O", 0.833, 0.3785, 0.9042], ["Si", 0.9485, 0.5946, 0.7292], ["Si", 0.8133, 0.2856, 0.748], ["O", 0.8481, 0.9224, 0.8828], ["O", 0.8124, 0.0914, 0.8351], ["O", 0.984, 0.7261, 0.9097], ["Y", 0.294, 0.2825, 0.7755], ["O", 0.469, 0.5172, 0.9598], ["Si", 0.4398, 0.0074, 0.8507], ["O", 0.8376, 0.1596, 0.9591], ["O", 0.7275, 0.2352, 0.7172], ["Y", 0.5582, 0.8232, 0.7321], ["O", 0.4253, 0.3254, 0.814], ["Y", 0.4087, 0.5575, 0.6814], ["O", 0.1456, 0.1404, 0.7435], ["O", 0.2909, 0.0006, 0.8556], ["Y", 0.6512, 0.8903, 0.8618], ["O", 0.0128, 0.5207, 0.9579], ["Y", 0.1764, 0.7393, 0.9273], ["O", 0.1211, 0.544, 0.8228], ["O", 0.0018, 0.4649, 0.654], ["Y", 0.829, 0.5493, 0.8734], ["O", 0.5, 0.4461, 0.6539], ["O", 0.9743, 0.2125, 0.8906], ["O", 0.6027, 0.6935, 0.7665], ["Y", 0.3574, 0.8821, 0.7903], ["O", 0.0063, 0.0358, 0.9268], ["Si", 0.2285, 0.545, 0.7985], ["O", 0.0235, 0.3174, 0.7006], ["O", 0.7215, 0.5343, 0.7961], ["Y", 0.9448, 0.1347, 0.7965], ["O", 0.3718, 0.5912, 0.8158], ["Y", 0.2193, 0.0551, 0.9261], ["Y", 0.6663, 0.0888, 0.6818], ["Si", 0.3276, 0.518, 0.9499], ["O", 0.1736, 0.396, 0.7807], ["O", 0.9518, 0.6974, 0.7558], ["O", 0.8658, 0.1907, 0.6531], ["Y", 0.5054, 0.1726, 0.7363], ["O", 0.9383, 0.4566, 0.7486], ["O", 0.1192, 0.8202, 0.6551], ["Si", 0.0334, 0.8862, 0.6728], ["O", 0.1432, 0.8676, 0.9607], ["O", 0.3358, 0.9499, 0.9154], ["Y", 0.9572, 0.6037, 0.8037], ["O", 0.3316, 0.1764, 0.6507], ["O", 0.3607, 0.1668, 0.9595], ["O", 0.4075, 0.242, 0.9026], ["O", 0.107, 0.9427, 0.7038], ["O", 0.4261, 0.853, 0.8506], ["Y", 0.547, 0.5587, 0.8286], ["Y", 0.8415, 0.7994, 0.9256], ["O", 0.6571, 0.3151, 0.9595], ["Y", 0.336, 0.2313, 0.8565], ["O", 0.0417, 0.0181, 0.6544], ["O", 0.1828, 0.3764, 0.9612], ["O", 0.5784, 0.902, 0.7781], ["O", 0.1204, 0.0879, 0.8041], ["O", 0.4787, 0.97, 0.6543], ["Si", 0.6994, 0.0173, 0.946], ["O", 0.7042, 0.8772, 0.9576], ["Si", 0.9833, 0.0705, 0.8928], ["O", 0.319, 0.6629, 0.6549], ["Si", 0.7231, 0.7934, 0.6822], ["O", 0.1302, 0.5685, 0.8956], ["O", 0.6684, 0.7912, 0.8216], ["Y", 0.1641, 0.4922, 0.7334], ["O", 0.3236, 0.6577, 0.9607], ["Y", 0.0961, 0.9351, 0.7605], ["O", 0.5588, 0.0118, 0.9606], ["O", 0.6297, 0.7634, 0.6524], ["Si", 0.0101, 0.3321, 0.6663], ["Y", 0.6734, 0.5529, 0.7498], ["O", 0.9263, 0.7051, 0.8408], ["O", 0.1178, 0.0854, 0.875], ["Y", 0.4925, 0.4774, 0.9], ["Y", 0.815, 0.5047, 0.9414], ["O", 0.3594, 0.6787, 0.7127], ["O", 0.8011, 0.5395, 0.714], ["O", 0.1373, 0.8312, 0.8008], ["O", 0.0975, 0.651, 0.713], ["Y", 0.2968, 0.5935, 0.8644], ["O", 0.323, 0.0086, 0.7591], ["O", 0.8615, 0.7806, 0.6738], ["O", 0.7108, 0.5802, 0.9108], ["O", 0.6158, 0.2828, 0.654], ["Y", 0.1793, 0.1927, 0.6989], ["Y", 0.0792, 0.9196, 0.8381], ["O", 0.8229, 0.3994, 0.8369], ["O", 0.8391, 0.9262, 0.7778], ["O", 0.4394, 0.256, 0.6989], ["O", 0.6815, 0.0299, 0.9114], ["Y", 0.5318, 0.1435, 0.9224], ["Si", 0.4795, 0.2916, 0.6653], ["O", 0.3103, 0.5025, 0.9153], ["O", 0.4853, 0.0736, 0.8176], ["O", 0.8241, 0.6827, 0.9643]]}, "definitions": "The barrier for holes is the channel's valence edge less the insulator's, and that for electrons is the insulator's conduction edge less the channel's. By our own rule, the glass's valence edge passes over one filled level for every 20 anions, which in oxides usually puts it 0.2 to 0.7 eV under the highest, and with nitrogen can put it further. Its conduction edge passes over up to as many empty levels that are spread over fewer than ten atoms.", "run_times": ["r²SCAN and HSE06 on the channel's crystal (4 atoms): 11 s on 16 vCPUs (Intel Xeon).", "melt, quench and vibrations of the glass with PET-MAD, 6 runs (106 atoms): 1,943 to 2,225 s each on 4 vCPUs (AMD EPYC).", "r²SCAN relaxation of the glass in the DFT code, 6 runs (106 atoms): 108 to 1,017 s each on 16 vCPUs (AMD EPYC, Intel Xeon).", "levels of the glass in the DFT code, once with HSE06 and twice with dielectric-dependent PBE0, 6 runs (106 atoms): 289 to 596 s each on 16 vCPUs (AMD EPYC, Intel Xeon).", "melt and quench of the insulator on the channel with PET-MAD, 10 runs (283 atoms): 672 to 2,338 s each on 16 vCPUs (AMD EPYC, Intel Xeon).", "r²SCAN relaxation of the stack in the DFT code, 10 runs (373 atoms): 312 to 608 s each on 16 vCPUs (AMD EPYC, Intel Xeon)."]}